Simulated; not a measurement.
{"formula": "TaVGaC", "space_group": "P-3m1", "property": "relaxed structure and formation energy", "method": {"name": "r²SCAN", "program": "dft", "known_error": "On alloys and other crystals with few anions or none in our tests, it missed measured formation enthalpies by 0.05 eV per atom and volumes by 1.5% on average. Its competing phases and elements may have used any of our builds. Put on one zero, their energies agreed within 0.13 meV per atom in nine of ten, but about one magnetic run in fifty ended in another state."}, "notes": ["A learned potential took the relaxation's first steps, and DFT finished it. No distortion of lower symmetry was looked for, except any that an order of spins or orbitals brings, so the crystal may be unstable against one.", "The values with spin–orbit coupling rest on a further run, with no atom moved. All the others leave it out.", "The hull is built from a list of measured and predicted phases of these elements, in the same method. Most of those were relaxed by a learned potential and then loosely by DFT, which in a few left the potential's cell as it was.", "In our tests the cohesive energies of 22 transition metals missed by 0.4 eV per atom on average, and a compound carries its elements' errors in proportion.", "The states at the Fermi level are averaged over about 0.1 eV.", "A label such as C1 counts that element's sites, in the structure's order.", "The formation energy is relative to bcc Ta, bcc V, α-Ga and graphite.", "Our list of phases has no other structure of this formula, so none was compared."], "values": {"formation_energy_eV_per_atom": -0.557, "energy_above_hull_meV_per_atom": 27, "cohesive_energy_eV_per_atom": 6.33, "band_gap_eV": 0.0, "states_at_fermi_level_per_eV_per_atom": 0.48, "unenhanced_sommerfeld_coefficient_mJ_per_K2_per_mol_of_atoms": 1.13, "density_g_per_cm3": 9.97, "volume_Å3_per_atom": 13.06, "magnetic_order": "none", "formation_energy_with_spin_orbit_eV_per_atom": -0.558, "band_gap_with_spin_orbit_eV": 0.0, "states_at_fermi_level_with_spin_orbit_per_eV_per_atom": 0.49, "dimensions_of_bonding": 3, "is_polar": false, "nearest_neighbours_Å": {"V–C": 2.04, "Ta–C": 2.16, "V–Ga": 2.69}, "neighbours": {"Ta": "3 C at 2.16 Å, 3 Ga at 2.82 Å and 9 Ta (6 at 3.03 and 3 at 3.07 Å)", "V": "3 C at 2.04 Å, 3 Ga at 2.69 Å and 9 V (3 at 2.73 and 6 at 3.03 Å)", "Ga": "3 V at 2.69 Å, 3 Ta at 2.82 Å and 6 Ga at 3.03 Å [anticuboctahedron]", "C1": "6 Ta at 2.16 Å [CTa₆ octahedron]", "C2": "6 V at 2.04 Å [CV₆ octahedron, angles 84 to 96°]"}, "lowest_mixture_of_other_formulas": [{"formula": "V2GaC", "space_group": "P6_3/mmc", "share_of_atoms": 0.405, "formation_energy_eV_per_atom": -0.586, "structure_is_from": "the Materials Project"}, {"formula": "Ta3GaC2", "space_group": "P6_3/mmc", "share_of_atoms": 0.393, "formation_energy_eV_per_atom": -0.64, "structure_is_by_analogy": true}, {"formula": "Ta3V2Ga3C", "space_group": "P6_3/mcm", "share_of_atoms": 0.161, "formation_energy_eV_per_atom": -0.511, "structure_is_from": "our own calculations"}, {"formula": "V2Ga5", "space_group": "P4/mbm", "share_of_atoms": 0.042, "formation_energy_eV_per_atom": -0.305, "structure_is_from": "the Materials Project"}], "energy_above_that_mixture_meV_per_atom": 27}, "structure": {"cell": {"a": 3.032, "c": 13.127}, "sites": [["Ta", "2d", "1/3", "2/3", 0.0962], ["V", "2d", "1/3", "2/3", 0.4201], ["Ga", "2d", "1/3", "2/3", 0.7355], ["C", "1a", 0, 0, 0], ["C", "1b", 0, 0, 0.5]], "relaxed_in": "r²SCAN", "before_relaxation": {"source": "a calculated one from the Open Quantum Materials Database", "space_group": "P-3m1", "cell": {"a": 3.044, "c": 13.206}, "sites": [["Ta", "2d", "1/3", "2/3", 0.0958], ["V", "2d", "1/3", "2/3", 0.4206], ["Ga", "2d", "1/3", "2/3", 0.7352], ["C", "1a", 0, 0, 0], ["C", "1b", 0, 0, 0.5]]}}, "notes_on_the_results": {"notes": ["Through its 3 C, Ta shares edges with 3 Ta, and corners with 9 Ta (Ta–C–Ta 89 to 180°). Through its 3 C, V shares edges with 3 V, and corners with 9 V (V–C–V 96 to 180°). That count leaves out Ga.", "No lower state came from starting with parallel or opposed spins."]}, "run_times": {"relaxation_and_ground_state": ["The learned potential PET-OMat, first guess at the structure, which DFT may not use (8 atoms): 30 s on 4 vCPUs (AMD EPYC).", "r²SCAN single point, 9 runs (8 atoms): from 8 s (432 k-points, light settings) to 21 s (432 k-points, spin-polarised, light settings) on 4 vCPUs (Intel Xeon), summing to 2.0 min.", "r²SCAN single point, 3 runs (16 atoms, spin-polarised, light settings): from 9 s (225 k-points) to 13 s (288 k-points) on 16 vCPUs (AMD EPYC), summing to 34 s.", "r²SCAN relaxation, 2 runs (8 atoms): 8 s (972 k-points, 4 steps) and 18 s (432 k-points, 5 steps) on 16 vCPUs.", "r²SCAN single point with band energies (8 atoms, 441 k-points, bands at 259 k-points): 13 s on 16 vCPUs (Intel Xeon).", "r²SCAN single point with density of states (8 atoms, 225 k-points, 1,800-point k-mesh for the density of states): 19 s on 4 vCPUs (Intel Xeon).", "r²SCAN+SOC single point with density of states (8 atoms, 225 k-points, 1,800-point k-mesh for the density of states): 11 s on 16 vCPUs (AMD EPYC).", "Together these used 34 vCPU-minutes."]}}